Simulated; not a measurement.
{"formula": "CuAuS4", "space_group": "P2_1/m", "property": "refractive index and optical absorption", "method": {"name": "r²SCAN by independent particles, moved to HSE06's gap, without excitons, local fields, phonons or spin–orbit coupling", "program": "dft", "known_error": "In our tests on 54 crystals with direct gaps over 1.2 eV, it missed the refractive index measured below the gap by 3% on average, while Abbe numbers were about a quarter too high, and absorption near the edge was often only half the measured."}, "notes": ["Local fields, which are strong in a molecule or a molecular ion, would lower the index most along its bonds, and can halve the birefringence. If p, d or f levels of Au form a band edge, spin–orbit coupling mixes them, which can brighten a weak or forbidden transition, though not one that parity forbids.", "The onsets share the error of HSE06's gap. In our tests on 80 compounds of Cu or Ag, HSE06 missed the measured gap by 0.35 eV on average, and was usually too narrow.", "Coordinates of k are in the reciprocal axes of the conventional cell.", "The remaining notes are on the crystal's structure and ground state.", "r²SCAN puts Cu's and Ag's filled d levels too high, so such a compound's gap is typically 0.6 to 1.1 eV too narrow, and can close."], "values": {"refractive_index_at_long_wavelengths": 3.28, "electronic_permittivity": 10.8, "refractive_index_at_589_nm": 4.42, "refractive_index_at_589_nm_by_polarisation": {"at 3° from a": 3.72, "along b": 4.32, "nearly perpendicular to the ab plane": 5.18}, "birefringence_at_long_wavelengths": 0.684, "birefringence_at_589_nm": 1.464, "abbe_number": null, "onset_of_direct_absorption_at_1_per_μm_eV": 1.76, "onset_above_band_gap_eV": 0.56, "onset_of_direct_absorption_at_10_per_μm_eV": 1.91, "direct_absorption_at_589_nm_per_μm": 31, "efficiency_of_an_ideal_solar_cell_0.5_μm_thick_by_direct_absorption_percent": 17.1}, "structure": {"cell": {"a": 4.468, "b": 6.904, "c": 7.633, "beta": 94.31}, "sites": [["Cu", "2e", 0.4537, 0.25, 0.3418], ["Au", "2a", 0, 0, 0], ["S", "2e", 0.5873, 0.25, 0.6403], ["S", "2e", 0.6706, 0.25, 0.0782], ["S", "4f", 0.1287, 0.512, 0.3081]], "relaxed_in": "r²SCAN", "starting_structure": "a calculated one from the Open Quantum Materials Database"}, "ground_state": {"method": "r²SCAN", "program": "dft", "energy_above_hull_meV_per_atom": 37, "magnetic_order": "none"}, "notes_on_the_results": {"notes": ["Every transition is moved up by 0.65 eV, which makes the least direct gap 1.73 eV, as in HSE06. The band gap in HSE06 is 1.19 eV, and without phonons nothing is absorbed between the two.", "The transition across r²SCAN's least direct gap, at a point near k = (0.25, 0.2, 0.13), is weak: its Kane energy 2|p|²/m is 0.04 eV, as a mean over polarisations. The first transition at that point whose mean Kane energy is 1 eV or more lies 0.36 eV higher.", "The polarisations' onsets lie close together: their spread, from where one reaches 1 per μm to where all do, is 0.06 eV.", "Up to 9 eV, the mean ε₂, smoothed by 0.1 eV, has peaks of 16 at 2.5 eV, 8.4 at 3.6 eV and 8.7 at 5.5 eV.", "Light of 589 nm lies above the direct gap, so the index there is the real part of a complex one, which we haven't tested and which can change fast with the wavelength. The mean index doesn't rise from 656 nm to 486, where it is 4.50 and 3.65, so it has no Abbe number.", "Sunlight (AM1.5G) offers 40.3 mA/cm² above the band gap of 1.19 eV, of which a film 500 nm thick on a mirror, with no reflection at its front, absorbs 21.0 by direct transitions. With only the radiative loss of a perfect absorber with that gap, a film's efficiency would be 17.1%. With so indirect a gap a real film also absorbs with a phonon's help, as silicon does, and could be far more efficient."]}, "run_times": {"this_property": ["HSE06 single point with band energies (12 atoms, 72 k-points, bands at 11 k-points): 30 s on 16 vCPUs (AMD EPYC).", "r²SCAN single point with independent-particle optics (12 atoms, 144 k-points, 36-point k-mesh for the optics, 108 bands, k·p interpolation between the k-points): 56 s on 4 vCPUs (Intel Xeon).", "r²SCAN single point with independent-particle optics (12 atoms, 144 k-points, 1 k-point for the optics, 18 empty bands): 38 s on 4 vCPUs (Intel Xeon).", "Together these used 14 vCPU-minutes."]}}